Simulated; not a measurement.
{"formula": "CsTl2PuBr6", "space_group": "P2_1/c", "property": "Bader charges", "method": {"name": "r²SCAN+U (U = 1 eV on Pu), with Bader's analysis of the density", "program": "our DFT code", "known_error": "In our tests on over 100 crystals, our DFT code's and VASP's mean charges of an element differed by 0.01 e in the median, and by about 0.3 e at most, in perchlorates, where our DFT code's match a calculation with all the electrons."}, "notes": ["A Bader charge is not an oxidation state: in a salt it's usually smaller, and in an alloy it also counts how the atoms share the space.", "Our own script averages the atoms' charges, and gives any maximum of the density on a bond between two like atoms of a non-metal or metalloid to those atoms.", "The values leave out spin–orbit coupling.", "The remaining notes are on the crystal's structure and ground state.", "With spin–orbit coupling a gap in r²SCAN+U is usually too narrow, so it needn't be nearer the real one than the gap without.", "r²SCAN+U can choose the wrong magnetic order, or give one to a crystal that really has none."], "caution": "The crystal's structure or ground state is in some doubt; see the notes after the results.", "structure": {"cell": {"a": 7.835, "b": 9.144, "c": 13.248, "beta": 121.32}, "sites": [["Cs", "2a", 0, 0, 0], ["Tl", "4e", 0.1999, 0.0623, 0.7238], ["Pu", "2d", 0.5, 0, 0.5], ["Br", "4e", 0.1543, 0.1524, 0.4682], ["Br", "4e", 0.2357, 0.7484, 0.8846], ["Br", "4e", 0.4356, 0.1101, 0.279]], "relaxed_in": "r²SCAN+U (U = 1 eV on Pu)", "starting_structure": "a calculated one from the Alexandria database"}, "values": {"mean_charges_e": {"Cs": 0.87, "Tl": 0.71, "Pu": 1.95, "Br": -0.71}, "mean_basin_volumes_Å3": {"Cs": 40.7, "Tl": 34.8, "Pu": 21.6, "Br": 42.3}}, "ground_state": {"method": "r²SCAN+U", "program": "our DFT code", "energy_above_hull_meV_per_atom": 28, "magnetic_order": "ferromagnetic", "kind_of_order_is_decided_in_this_method": false}, "notes_on_the_results": {"notes": ["The basins leave out 5% of the cell, where the density is under 0.001 electrons per bohr³.", "The remaining notes are on the crystal's structure and ground state.", "The ground state's moments on plutonium are the spins alone, without the orbital moments that spin–orbit coupling brings. The real moments on plutonium, and their order, may be quite different, or they may vanish.", "The magnetic order is undecided, since the lowest states are too close to rank with confidence. The spins lie 7.8 Å or more apart and hardly couple, so they would be paramagnetic at all but the lowest temperatures."]}, "run_times": {"this_property": ["Our DFT code, r²SCAN+U single point with Bader charges (20 atoms, 48 k-points, spin-polarised): 2.2 min on 16 vCPUs (Intel Xeon)."]}}